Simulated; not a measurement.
{"formula": "LiMgP", "space_group": "F-43m", "property": "effective masses", "method": {"name": "r²SCAN without spin–orbit coupling or phonons, as the bare bands' conductivity masses, averaged over each edge's carriers at 300 K", "program": "The DFT code and BoltzTraP2 26.3.1", "known_error": "In our tests against HSE06 with spin–orbit coupling, r²SCAN's mean masses were 8% off for the electrons of 12 semiconductors and 13% off for the holes of nine, which were mostly too light."}, "notes": ["The distance to the next band is the least at one k-point, among the states within 0.1 eV of the edge.", "Spin–orbit coupling splits a degenerate valence top, and in our tests on nine cubic crystals made the holes' density-of-states mass 1.8 times lighter.", "The remaining notes are on the crystal's structure and ground state.", "The gap in r²SCAN is typically 20 to 30% too narrow, by our tests."], "caution": "The crystal's structure or ground state is in some doubt; see the notes after the results.", "values": {"electron_mass_mₑ": 0.32, "electron_density_of_states_mass_mₑ": 0.7, "effective_density_of_conduction_states_at_300_K_per_cm3": 1.5e+19, "conduction_bottom_at": "X", "distance_to_the_next_conduction_band_eV": 1.99, "hole_mass_mₑ": 0.72, "hole_density_of_states_mass_mₑ": 2.9, "effective_density_of_valence_states_at_300_K_per_cm3": 1.2e+20, "valence_top_at": "Γ", "distance_to_the_next_valence_band_eV": 0.0}, "structure": {"cell": {"a": 5.988}, "sites": [["Li", "4a", 0, 0, 0], ["Mg", "4b", 0.5, 0.5, 0.5], ["P", "4c", 0.25, 0.25, 0.25]], "relaxed_in": "r²SCAN", "starting_structure": "a calculated one from the Materials Project"}, "ground_state": {"method": "r²SCAN", "program": "dft", "energy_above_hull_meV_per_atom": 0, "magnetic_order": "none"}, "notes_on_the_results": {"notes": ["Three bands meet at the valence top, to within 5 meV.", "The remaining notes are on the crystal's structure and ground state.", "Learned potentials relaxed some other structures of this formula and put them higher, and DFT didn't calculate them, so one may still be lower."]}, "run_times": {"this_property": ["r²SCAN single point with band energies, 7 runs (3 atoms, 6×6×6 k-mesh): from 2 s (bands at 1 k-point) to 4 s (bands at 320 k-points) on 4 vCPUs (AMD EPYC), summing to 25 s.", "BoltzTraP2, band interpolation and Boltzmann transport (3 atoms, 4 bands, 645 irreducible k-points): 40 s on 4 vCPUs (Intel Xeon).", "Together these used 4.3 vCPU-minutes."]}}